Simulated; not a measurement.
{"formula": "C12H8CoN10", "space_group": "C2/m", "property": "band gap and magnetic moments under pressure", "method": {"name": "r²SCAN+rVV10, from cells of slightly less and more volume with the shape and atoms relaxed, at 0 K", "program": "dft", "known_error": "In our tests of r²SCAN on nine mostly stiff crystals without moments, the gap's dE/d ln V was on average 1.0 eV from the measured one and its dE/dP 7 meV per GPa, though a soft crystal's error per GPa can be many times that, and those tests say nothing of a magnet's slopes."}, "notes": ["Its molecules, chains or layers are only weakly bound to one another, so the modulus, and any slope per GPa, is rough.", "The remaining notes are on the crystal's structure and ground state.", "Without a U, the gap in r²SCAN+rVV10 of a compound with moments on an open d shell can be several times too narrow.", "r²SCAN+rVV10 can choose the wrong magnetic order, or give one to a crystal that really has none."], "caution": "Some of these results are doubtful; see the notes after them.", "structure": {"cell": {"a": 16.27, "b": 7.301, "c": 6.175, "beta": 106.2}, "sites": [["Co", "2a", 0, 0, 0], ["C", "4i", 0.1244, 0, 0.7566], ["C", "4i", 0.2054, 0, 0.7232], ["C", "4i", 0.2576, 0, 0.1212], ["C", "4i", 0.2747, 0, 0.9126], ["C", "8j", 0.0546, 0.3459, 0.3106], ["N", "4i", 0.1131, 0, 0.9631], ["N", "4i", 0.179, 0, 0.146], ["N", "4i", 0.4162, 0, 0.5935], ["N", "8j", 0.0332, 0.201, 0.2366], ["H", "4i", 0.0671, 0, 0.6174], ["H", "4i", 0.2106, 0, 0.5519], ["H", "4i", 0.3087, 0, 0.2777], ["H", "4i", 0.34, 0, 0.9028]], "relaxed_in": "r²SCAN+rVV10", "starting_structure": "a measured one from the Crystallography Open Database"}, "values": {"gap_slope_with_pressure_meV_per_GPa": -55.9, "gap_slope_with_log_volume_eV": 1.01, "least_direct_gap_slope_with_log_volume_eV": null, "log_moment_slope_with_log_volume": null, "hydrostatic_bulk_modulus_GPa": 18.1}, "ground_state": {"method": "r²SCAN+rVV10", "program": "dft", "energy_above_hull_meV_per_atom": 331, "band_gap_eV": 1.36, "magnetic_order": "ferromagnetic"}, "notes_on_the_results": {"notes": ["With 2% less and more volume (steps of 0.02 in ln V), and the shape and atoms relaxed, in the same magnetic order, the pressure changes by +0.40 and −0.33 GPa, which is a bulk modulus of 18.1 GPa. Each 1% of volume changes a by 0.64%, b by 0.22% and c by 0.25%, and the angles too.", "The r²SCAN+rVV10 gap changes by −21 meV when squeezed and by +19 meV when stretched, so dE/d ln V is 1.01 eV and dE/dP is −55.9 meV per GPa.", "The least direct gap changes by −22 meV when squeezed and by +7 meV when stretched. Those make no single slope. The squeezed side alone gives a dE/d ln V of 1.09 eV and the stretched side 0.33, and neither counts as a result.", "The moments are too weak for a slope, at 0.043 μB per atom. From the squeezed cell to the stretched one, the integral of the spin density's size is 0.043, 0.043 and 0.043 μB per atom.", "Its elastic constants didn't settle whether the structure is mechanically stable, and these results are for it with its symmetry kept.", "The remaining notes are on the crystal's structure and ground state.", "Its volume ends 7% smaller than in the measured structure from which it began. The calculation leaves out thermal and zero-point expansion.", "An atom of Co has a shortest bond of 1.92 Å, against 2.11 in the starting structure. So it may have ended in a lower spin state than the real crystal's, and then the structure, moments and gap aren't the real one's."]}, "run_times": {"this_property": ["r²SCAN+rVV10 relaxation in a fixed cell, 9 runs (31 atoms, 120 k-points, spin-polarised): from 29 s (1 step) to 95 s (8 steps) on 16 vCPUs (AMD EPYC), summing to 8.6 min.", "r²SCAN+rVV10 single point with band energies, 3 runs (31 atoms, 120 k-points, spin-polarised): from 21 s (bands at 48 k-points) to 21 s (bands at 36 k-points) on 16 vCPUs (AMD EPYC), summing to 63 s.", "Together these used 2.6 vCPU-hours."]}}